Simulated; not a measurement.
{"formula": "Na2PtO2", "space_group": "Immm", "property": "dielectric response", "method": {"name": "r²SCAN perturbation theory, at 0 K", "program": "dft", "known_error": "In our tests against measurements, in r²SCAN, electronic permittivities under 5, in transition metals' compounds, were typically 10% off (4 crystals), and static ones under 20 were 4% off (85, mostly measured at room temperature)."}, "notes": ["The indices and the reflectance, at normal incidence, hold well below the gap and above the vibrations, and the polarisability is by Clausius and Mossotti's relation. A single permittivity is a mean over directions, and the single index and the reflectance follow from the mean electronic permittivity. The principal indices are listed lowest first, and the birefringence is their spread.", "Tensors have x along a and y in the plane of a and b, and a Born tensor is that of the atom at its site's listed position, with a row for each direction of the field.", "The listed frequencies are harmonic, at Γ and transverse, with each degenerate set given once. Stability away from Γ wasn't calculated.", "The values leave out spin–orbit coupling.", "The remaining notes are on the crystal's structure and ground state.", "In our tests on compounds of Rh, Ir, Pd, Pt or Au with oxygen or a halogen, the gap in r²SCAN was typically 30 to 50% narrower than HSE06's, which may itself be too wide."], "caution": "Some of these results are doubtful; see the notes after them.", "structure": {"cell": {"a": 3.138, "b": 4.571, "c": 9.428}, "sites": [["Na", "4i", 0, 0, 0.3237], ["Pt", "2a", 0, 0, 0], ["O", "4j", 0.5, 0, 0.1401]], "relaxed_in": "r²SCAN", "starting_structure": "a measured one from the Crystallography Open Database"}, "values": {"static_permittivity": 8.1, "electronic_permittivity": 4.15, "ionic_permittivity": 3.95, "refractive_index": 2.04, "principal_refractive_indices": [1.873, 1.912, 2.301], "birefringence": 0.428, "reflectance_below_the_gap": 0.117, "electronic_polarisability_Å3_per_formula_unit": 8.27, "static_permittivity_tensor": [[10.8, 0, 0], [0, 6.02, 0], [0, 0, 7.43]], "electronic_permittivity_tensor": [[5.29, 0, 0], [0, 3.65, 0], [0, 0, 3.51]], "born_charges_e": [{"site": "Na", "mean": 1.15, "tensor": [[1.01, 0, 0], [0, 1.19, 0], [0, 0, 1.25]]}, {"site": "Pt", "mean": 1.1, "tensor": [[3.81, 0, 0], [0, -1.53, 0], [0, 0, 1.01]]}, {"site": "O", "mean": -1.7, "tensor": [[-2.91, 0, 0], [0, -0.42, 0], [0, 0, -1.76]]}], "infrared_active_frequencies_cm-1": [139, 168, 188, 392, 499, 508], "permittivity_that_each_adds": [0.71, 0.66, 0.94, 0.13, 1.14, 0.37], "other_optical_frequencies_cm-1": [153, 186, 220, 353, 550, 557], "highest_polar_longitudinal_frequency_cm-1": 643}, "ground_state": {"method": "r²SCAN", "program": "dft", "energy_above_hull_meV_per_atom": 0, "magnetic_order": "none"}, "notes_on_the_results": {"notes": ["The k-mesh may be coarse for the vibrations. It wasn't refined further, since a small error in their forces would change the static permittivity by under 4%.", "Of the 3.95 that the ions add to the mean permittivity, 1.14 comes from the vibration at 499 cm⁻¹ (kinetic energy 88% O and 12% Pt), 0.94 from that at 188 cm⁻¹ (83% Na and 16% Pt) and 0.71 from that at 139 cm⁻¹ (83% Na and 17% Pt). The polar vibrations' mean frequency, weighted by what each adds and taken over inverse squares, is 205 cm⁻¹.", "The lowest optical vibration's kinetic energy is 83% Na and 17% Pt, and the highest one's 100% O.", "The structure's symmetry forbids piezoelectricity."]}, "run_times": {"this_property": ["r²SCAN DFPT Γ-point phonons, permittivity and Born charges with their ground state (5 atoms, 192 k-points, further k-points of its own for the field's response): 39 s on 4 vCPUs (AMD EPYC)."]}}